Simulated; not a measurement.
{"formula": "HfZr2NiAu2Al3", "space_group": "Amm2", "property": "relaxed structure and formation energy", "method": {"name": "r²SCAN", "program": "our DFT code", "known_error": "On alloys and other crystals with few anions or none in our tests, it missed measured formation enthalpies by 0.05 eV per atom and volumes by 1.5% on average. Its competing phases and elements may have used one too. Put on one zero, their energies agreed within 0.13 meV per atom in nine of ten, but about one magnetic run in fifty ended in another state."}, "notes": ["A learned potential took the relaxation's first steps, and DFT finished it. No distortion of lower symmetry was looked for, except any that an order of spins or orbitals brings, so the crystal may be unstable against one.", "The values with spin–orbit coupling rest on a further run, with no atom moved. All the others leave it out. In our tests on six compounds, our DFT code and VASP differed by 0.01 eV per atom on average in the coupling's effect on the formation energy.", "The hull is built from a list of measured and predicted phases of these elements, in the same method. Most of those were relaxed by a learned potential and then loosely by DFT, which in a few left the potential's cell as it was.", "In our tests the cohesive energies of 22 transition metals missed by 0.4 eV per atom on average, and a compound carries its elements' errors in proportion.", "The states at the Fermi level are averaged over about 0.1 eV.", "A label such as Al1 counts that element's sites, in the structure's order.", "The formation energy is relative to hcp Hf, ω-Zr (lower in r²SCAN than its usual form), ferromagnetic fcc Ni, fcc Au and fcc Al.", "Our list of phases has no other structure of this formula, so none was compared."], "values": {"formation_energy_eV_per_atom": -0.705, "energy_above_hull_meV_per_atom": 0, "cohesive_energy_eV_per_atom": 5.15, "band_gap_eV": 0.0, "states_at_fermi_level_per_eV_per_atom": 0.35, "unenhanced_sommerfeld_coefficient_mJ_per_K2_per_mol_of_atoms": 0.81, "density_g_per_cm3": 9.42, "volume_Å3_per_atom": 17.52, "magnetic_order": "none", "formation_energy_with_spin_orbit_eV_per_atom": -0.738, "band_gap_with_spin_orbit_eV": 0.0, "states_at_fermi_level_with_spin_orbit_per_eV_per_atom": 0.36, "dimensions_of_bonding": 3, "is_polar": true, "nearest_neighbours_Å": {"Ni–Al": 2.56, "Au–Al": 2.62, "Hf–Ni": 2.66, "Zr–Ni": 2.7}, "neighbours": {"Hf": "1 Ni at 2.66 Å, 4 Au at 2.86 Å, 6 Al (4 at 3.09 and 2 at 3.19 Å) and 4 Zr (2 at 3.53 and 2 at 3.57 Å)", "Zr": "1 Ni at 2.70 Å, 4 Au (2 at 2.88 and 2 at 2.89 Å), 6 Al (2 at 3.08, 2 at 3.09 and 2 at 3.16 Å), 2 Hf at 3.53 and 3.57 Å and 2 Zr at 3.57 Å", "Ni": "6 Al (4 at 2.56 and 2 at 2.59 Å), 1 Hf at 2.66 Å and 2 Zr at 2.70 Å", "Au": "3 Al (1 at 2.62, 1 at 2.63 and 1 at 2.64 Å), 2 Hf at 2.86 Å and 4 Zr (2 at 2.88 and 2 at 2.89 Å)", "Al1": "2 Ni at 2.59 Å, 2 Au at 2.62 Å, 2 Al at 2.75 Å, 4 Zr at 3.08 Å and 2 Hf at 3.19 Å", "Al2": "2 Ni at 2.56 Å, 2 Au at 2.63 and 2.64 Å, 2 Al at 2.75 Å, 2 Hf at 3.09 Å and 4 Zr (2 at 3.09 and 2 at 3.16 Å)"}, "shortest_distances_of_other_pairs_Å": {"Au–Au": 3.81}, "lowest_mixture_of_other_formulas": [{"formula": "Zr3NiAu2Al3", "space_group": "P-62m", "share_of_atoms": 0.667, "formation_energy_eV_per_atom": -0.721, "structure_is_from": "OQMD"}, {"formula": "Hf3NiAu2Al3", "space_group": "P-62m", "share_of_atoms": 0.333, "formation_energy_eV_per_atom": -0.669, "structure_is_from": "OQMD"}], "energy_above_that_mixture_meV_per_atom": -1}, "structure": {"cell": {"a": 4.029, "b": 11.584, "c": 6.756}, "sites": [["Hf", "2a", 0, 0, 0], ["Zr", "4d", 0, 0.2004, 0.4016], ["Ni", "2a", 0, 0, 0.6068], ["Au", "4e", 0.5, 0.1646, 0.1008], ["Al", "2b", 0.5, 0, 0.3669], ["Al", "4e", 0.5, 0.1187, 0.7199]], "relaxed_in": "r²SCAN", "before_relaxation": {"source": "a calculated one from the Open Quantum Materials Database", "space_group": "Amm2", "cell": {"a": 4.054, "b": 11.648, "c": 6.806}, "sites": [["Hf", "2a", 0, 0, 0], ["Zr", "4d", 0, 0.2005, 0.4009], ["Ni", "2a", 0, 0, 0.6074], ["Au", "4e", 0.5, 0.164, 0.0996], ["Al", "2b", 0.5, 0, 0.3667], ["Al", "4e", 0.5, 0.1191, 0.7189]]}}, "notes_on_the_results": {"notes": ["No lower state came from starting with parallel or opposed spins."]}, "run_times": {"relaxation_and_ground_state": ["The learned potential PET-OMat, first guess at the structure, which DFT may not use (9 atoms): 7 s on 4 vCPUs (Intel Xeon).", "Our DFT code, r²SCAN single point, 7 runs (9 atoms): from 17 s (256 k-points, light settings) to 39 s (540 k-points) on 4 vCPUs (AMD EPYC), summing to 3.2 min.", "Our DFT code, r²SCAN single point, 5 runs (spin-polarised, light settings): from 17 s (9 atoms, 224 k-points) to 27 s (18 atoms, 112 k-points) on 16 vCPUs (AMD EPYC), summing to 2.0 min.", "Our DFT code, r²SCAN relaxation (9 atoms, 240 k-points, 5 steps): 16 s on 16 vCPUs (AMD EPYC).", "Our DFT code, r²SCAN single point with band energies (9 atoms, 288 k-points, bands at 246 k-points): 16 s on 16 vCPUs (AMD EPYC).", "Our DFT code, r²SCAN single point with density of states (9 atoms, 147 k-points, 1,176-point k-mesh for the density of states): 15 s on 16 vCPUs (AMD EPYC).", "Our DFT code, r²SCAN+SOC single point with density of states (9 atoms, 147 k-points, 1,176-point k-mesh for the density of states): 48 s on 16 vCPUs (AMD EPYC).", "Together these used 70 vCPU-minutes."]}}